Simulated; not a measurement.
{"formula": "Ca2MnIr4Ga3", "space_group": "P-4m2", "property": "altermagnetism and spin splitting", "method": {"name": "r²SCAN", "program": "dft", "known_error": "Its classing of a given order agreed with a second analysis for all 137 antiferromagnets in our tests, so it is as sure as the calculated order and structure."}, "notes": ["In the calculated order, spins are opposed in all of the Mn–Mn pairs at 4.20 Å and in none at 5.95 Å. The real crystal's pattern can be another.", "The values leave out spin–orbit coupling.", "The remaining notes are on the crystal's structure and ground state.", "r²SCAN can give a metal moments that are too large, or that the real one lacks, and can choose the wrong order."], "values": {"is_altermagnet": false, "largest_spin_moment_within_a_sphere_μB": 3.65}, "structure": {"cell": {"a": 4.204, "c": 10.254}, "sites": [["Ca", "2g", 0, 0.5, 0.2591], ["Mn", "1a", 0, 0, 0], ["Ir", "1c", 0.5, 0.5, 0.5], ["Ir", "1d", 0, 0, 0.5], ["Ir", "2g", 0, 0.5, 0.8685], ["Ga", "1b", 0.5, 0.5, 0], ["Ga", "2g", 0, 0.5, 0.6283]], "relaxed_in": "r²SCAN", "starting_structure": "a calculated one from the Alexandria database"}, "ground_state": {"method": "r²SCAN", "program": "dft", "energy_above_hull_meV_per_atom": 27, "magnetic_order": "antiferromagnetic"}, "notes_on_the_results": {"notes": ["It isn't an altermagnet, since a translation takes one spin's atoms to the other's, which makes the two spins' bands the same at every k-point. None of the orders that were searched is one."]}}